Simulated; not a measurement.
{"formula": "SiBiP", "space_group": "P3m1", "property": "Seebeck coefficient against doping and temperature", "of": {"carriers": "holes"}, "method": {"name": "Boltzmann equation at a constant relaxation time, on HSE06's bands with spin–orbit coupling, as our own script fitted them to its levels and r²SCAN's", "program": "The DFT code and BoltzTraP2 26.3.1", "known_error": "In our tests on five undoped semimetals at 300 K, it had the wrong sign in two, and missed the measured coefficients by 8 to 79 μV/K, while it gave another, Fe₂VAl, a false gap of about 1 eV. In later tests with the DFT code on ScAs and WSi₂, whose bands overlap by over 1 eV, it had the right signs, and missed their small coefficients by up to 7 μV/K. Our only test on a doped crystal whose bands overlap by over 0.1 eV in r²SCAN was Cu₃SbSe₄, which is really a semiconductor, and there it missed measured coefficients by up to 370 μV/K."}, "notes": ["Each mass is that of one parabolic band with as many holes and the same conductivity or Seebeck coefficient. Those are of the holes alone, and count the undoped crystal's own among them. The Seebeck mass is null where no such band was found.", "While one sign of carrier conducts, the coefficient depends on how the relaxation time changes with energy, and not on its length. The second set of values has scattering in proportion to the density of states, which in doped crystals missed measurements by more, nearly always falling short, and sometimes had the wrong sign. Among undoped semimetals it had the measured sign in CoSi, NbP, NbAs, TaAs and ScAs, but on r²SCAN's bands not in Fe₂VAl.", "Doping only moves the Fermi level in the static crystal's bands, which is crude at 10²¹ per cm³. Phonon drag and polarons are left out, and whether the crystal can be so doped or so heated isn't calculated."], "caution": "Some of these results are doubtful; see the notes after them.", "structure": {"cell": {"a": 3.464, "c": 7.146}, "sites": [["Si", "1a", 0, 0, 0], ["Bi", "1a", 0, 0, 0.38], ["P", "1b", "1/3", "2/3", 0.855]], "relaxed_in": "r²SCAN+rVV10", "starting_structure": "a calculated one from the Alexandria database"}, "values": {"seebeck_coefficient_microvolt_per_K": null}, "ground_state": {"method": "r²SCAN+rVV10", "program": "dft", "energy_above_hull_meV_per_atom": 46, "magnetic_order": "none"}, "notes_on_the_results": {"notes": ["The interpolation misses further points by about 23 meV and puts a band edge 66 meV beyond every calculated level, which is more than our check allows. So the figures are only a guide, and aren't counted as this crystal's values.", "The bands are r²SCAN's, corrected by a fit to HSE06's own levels at 144 k-points. Near the edges the fit misses a point that is left out of it by about 22 meV, on average.", "The bands have an overlap of 5.38 eV, against an overlap of 4.85 eV in r²SCAN with spin–orbit coupling. A narrow gap or an overlap can change much with the method, and these results with it.", "Within 0.3 eV of their top, the valence bands have maxima at A (one valley, in one spin–orbit branch) and at A (one valley, in one spin–orbit branch, 0.08 eV lower). Valleys with a barrier of under 15 meV between them count as one. Where the coupling parts the spins, a valley that is named for a point may lie beside it.", "BoltzTraP2 interpolated the bands from 839 k-points that symmetry leaves distinct, and misses further points in and around the overlap by about 23 meV.", "If the real crystal has a gap, even HSE06 may leave it too narrow or closed, since the structure was relaxed without one, which can move the bonds that set it.", "The undoped crystal's own electrons and holes change the coefficient by 10 μV/K or more up to 10²¹ per cm³ at 300 K, up to 10²¹ at 600 K and up to 10²¹ at 900 K, and the second set's often at heavier doping and lower temperature too. Those values, of which some even have their sign reversed, hang on the overlap, and on giving electrons and holes the same relaxation time.", "The undoped values hang on the overlap, and the coefficient above all on the assumption that electrons and holes have the same relaxation time.", "The values without an axis are for grains of all orientations side by side. It can conduct under 5% as well along c as it does at best, so the coefficient there is of little use, and a few carriers of the other sign can set it.", "No doping that was calculated gives the coefficient the carriers' own sign, so they have no power factor.", "The remaining notes are on the crystal's structure and ground state.", "The crystal's relaxation began in space group P1 with 3 atoms in the primitive cell, and ended within 0.03 Å of the higher symmetry of space group P3m1."]}, "run_times": {"this_property": ["r²SCAN single point (3 atoms, 140 k-points): 9 s on 4 vCPUs (AMD EPYC).", "r²SCAN single point (3 atoms, 3,040 k-points): 20 s on 16 vCPUs (AMD EPYC).", "r²SCAN single point with band energies (3 atoms, 605 k-points, bands at 1,569 k-points): 14 s on 16 vCPUs (AMD EPYC).", "r²SCAN+SOC single point with band energies, 6 runs (3 atoms, 720 k-points): from 13 s (bands at 298 k-points) to 33 s (bands at 116 k-points) on 16 vCPUs, summing to 2.3 min.", "Gaussian-process model of a hybrid's correction to the bands, 5 runs: 1 to 2 s each on 4 vCPUs (AMD EPYC), summing to 8 s.", "HSE06+SOC single point with band energies, 4 runs (3 atoms, 108 k-points, light settings): from 33 s (bands at 20 k-points) to 1.7 min (bands at 28 k-points) on 16 vCPUs, summing to 3.5 min.", "BoltzTraP2, band interpolation and Boltzmann transport (3 atoms, 16 bands, 839 irreducible k-points): 35 s on 4 vCPUs (AMD EPYC).", "BoltzTraP2, band interpolation and search for valleys (3 atoms, 16 bands, 839 irreducible k-points): 19 s on 4 vCPUs (AMD EPYC).", "Together these used 1.8 vCPU-hours."]}}